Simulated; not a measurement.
{"formula": "NiAuIn2", "space_group": "Imm2", "property": "electric field gradients and quadrupole couplings", "method": {"name": "r²SCAN", "program": "our DFT code", "known_error": "These runs use's own PAW data, which differ from the ground state's."}, "notes": ["The gradients are for atoms at rest. Vzz is the tensor's principal value of largest size. A coupling is the size of eQVzz/h, for the isotope's tabulated quadrupole moment Q (Stone, IAEA, INDC(NDS)-0833, 2021). A site's number counts its element's sites in the structure's order.", "Spin–orbit coupling is left out, which can move the gradients at and beside Au and In. In our tests it moved some heavy elements' by next to nothing, and Bi's in Bi₂Se₃ by over half.", "At Ni, In1 and In2, a coarser mesh of k-points may change the gradient by up to a quarter, or by 0.04 × 10²¹ V/m² where it is small."], "caution": "Some of these results are doubtful; see the notes after them.", "structure": {"cell": {"a": 2.942, "b": 4.282, "c": 11.853}, "sites": [["Ni", "2a", 0, 0, 0], ["Au", "2b", 0, 0.5, 0.3045], ["In", "2a", 0, 0, 0.4773], ["In", "2b", 0, 0.5, 0.6881]], "relaxed_in": "r²SCAN", "starting_structure": "a calculated one from the Alexandria database"}, "values": {"sites": {"Ni": {"Vzz_1e21_V_per_m2": 1.06, "asymmetry": 0.54, "isotope": "61Ni", "quadrupole_coupling_size_MHz": 4.13, "highest_NQR_line_MHz": 2.17}, "Au": {"Vzz_1e21_V_per_m2": 12.7, "asymmetry": 0.92, "Vzz_axis": "along b", "isotope": "197Au", "quadrupole_coupling_size_MHz": 168, "highest_NQR_line_MHz": 95.0}, "In1": {"Vzz_1e21_V_per_m2": 24.5, "asymmetry": 0.5, "isotope": "115In", "quadrupole_coupling_size_MHz": 458, "highest_NQR_line_MHz": 74.7}, "In2": {"Vzz_1e21_V_per_m2": 7.27, "asymmetry": 0.21, "isotope": "115In", "quadrupole_coupling_size_MHz": 136, "highest_NQR_line_MHz": 22.5}}}, "ground_state": {"method": "r²SCAN", "program": "our DFT code", "energy_above_hull_meV_per_atom": 88, "magnetic_order": "none"}, "notes_on_the_results": {"notes": ["By Löwdin's projections in our DFT code, Au's d orbitals hold 9.67 electrons, and dxy + dx²−y² − (dxz + dyz)/2 − dz² is +0.03, with z along the axis of Vzz. These counts move charge from anions to cations, so they compare only between sites with like neighbours, and to about 0.03 electron. A positive imbalance makes Vzz more positive, but uneven p orbitals, which aren't counted, often outweigh it.", "The gradient at Au is less sure than the known error says. Those of linear gold(I) were 11 to 38% too small, and those of square-planar gold(III) up to 1.9 mm/s off, most of all where the measured one is near zero.", "The gradient at Ni is less sure than the known error says. In our repeats of gradients over 0.3 × 10²¹ V/m² that passed our other checks, our DFT code's and VASP's sizes differed by over a quarter at 17 of 48 sites of Ni, against 4% of the sites of most other elements.", "Where the asymmetry is near 1, Vzz's sign and axis say little."]}, "run_times": {"this_property": ["Our DFT code, r²SCAN single point with electric field gradients (4 atoms, 15,000 k-points): 52 s on 16 vCPUs (Intel Xeon).", "Our DFT code, r²SCAN single point with electric field gradients on a coarser k-mesh as a check (4 atoms, 6,000 k-points): 1.7 min on 4 vCPUs (Intel Xeon).", "Our DFT code, r²SCAN single point (4 atoms, 3,072 k-points): 59 s on 4 vCPUs (AMD EPYC).", "Together these used 25 vCPU-minutes."]}}